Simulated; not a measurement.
{"formula": "Ba2YAlSe5", "space_group": "P-1", "property": "point defect", "of": {"defect": "interstitial H"}, "method": {"name": "r²SCAN+rVV10 supercell at one k-point, searched from several starting structures in PBEsol, corrected for its size, and set against HSE06's band edges", "program": "VASP 6.6.1, with our DFT code for the band edges and the permittivity, and pydefect 0.10.1 for the correction", "known_error": "Hydrogen's levels were 0.07 eV from measured ones on average in eight semiconductors; formation energies were 0.5 eV off for Schottky and Frenkel pairs, nearly all in halides, and a like calculation of neutral oxygen vacancies was 0.8 eV off."}, "notes": ["Charges from +1 to −1 were calculated, in a supercell of 54 atoms whose images lie 10.6 Å apart. There, at one mean-value k-point, away from Γ, VASP relaxed eleven defect structures with PBEsol, and then, with r²SCAN+rVV10, the best at each charge that the defect held. A relaxation stops, often at its first step in the second functional, once it is predicted to gain under 4 meV more in the first or 8 meV in the second, and that gain is counted. One that runs out of steps may have up to 50 meV left. The size correction (after Kumagai and Oba) uses a static permittivity of 11.5 to 12.5 by axis.", "H₂ is taken as no richer than at 1000 K and 1 bar, and all else is at 0 K.", "Only its likeliest places were calculated, so a lower one may have been missed. Only the nearest neighbours are listed, so longer bonds may be left out. HSE06 often makes so wide a gap too narrow, by a few tenths of an eV or, in the widest, by over 2 eV, so levels may lie further from one edge or both than is given, and one just inside the true gap may be missed. The edges' error also passes into the formation energies of charged states, and of those with a shallow or localised carrier.", "The remaining notes are on the crystal's structure and ground state.", "The gap in r²SCAN+rVV10 is typically 20 to 30% too narrow, by our tests."], "values": {"host_band_gap_eV": 2.53, "stable_charges": [1, -1], "transition_levels": [{"charges": "+1/-1", "above_valence_band_eV": 1.7, "below_conduction_band_eV": 0.83}], "formation_energy_with_fermi_level_at_valence_band_top_eV": {"+1": 0.17, "-1": 3.57}, "formation_energy_with_fermi_level_in_mid_gap_eV": 1.44, "growth_for_these_energies": {"favours_the_defect": "most", "chemical_potentials_from_elements_at_0_K_eV": {"H": -0.71}, "in_equilibrium_with": ["H₂ gas at 1000 K and 1 bar"]}}, "structure": {"cell": {"a": 7.293, "b": 8.683, "c": 9.424, "alpha": 103.57, "beta": 102.9, "gamma": 107.46}, "sites": [["Ba", "2i", 0.1308, 0.4759, 0.2893], ["Ba", "2i", 0.1627, 0.991, 0.2951], ["Y", "2i", 0.4977, 0.2295, 0.998], ["Al", "2i", 0.3044, 0.3717, 0.6899], ["Se", "2i", 0.008, 0.7582, 0.5057], ["Se", "2i", 0.2037, 0.9108, 0.9453], ["Se", "2i", 0.2117, 0.4076, 0.9252], ["Se", "2i", 0.4815, 0.6499, 0.6876], ["Se", "2i", 0.488, 0.1866, 0.6852]], "relaxed_in": "r²SCAN+rVV10", "starting_structure": "a guess, made by putting other elements into another crystal's structure, and relaxing or resizing it with learned potentials"}, "ground_state": {"method": "r²SCAN+rVV10", "program": "our DFT code", "energy_above_hull_meV_per_atom": 0, "magnetic_order": "none"}, "notes_on_the_results": {"notes": ["Aligned by the mean electrostatic potential, HSE06's valence-band top lies 0.30 eV below r²SCAN+rVV10's, and its conduction-band bottom 0.17 eV above r²SCAN+rVV10's, whose gap is 2.06 eV with the supercell's settings. Unless it is said below, a deep level stays put while those edges move, so its depth changes by that edge's shift.", "The level (+1/−1) takes more than one electron at once (negative U), and there the charge 0 lies 0.36 eV higher with its electron self-trapped (and its self-interaction taken out).", "At a charge of +1, it has 1 Se at 1.49 Å. At a charge of −1, it has 1 Al at 1.87 Å, 1 Y at 2.13 Å and 1 Ba at 2.48 Å.", "The following capture's numbers are only for information, and aren't settled, since one of its two states is never stable. At a charge of 0 the defect can capture a hole from the valence-band top, which frees 2.06 eV. The atoms then move, by 4.0 amu^½ Å in mass-weighted distance, and give 1.49 eV to phonons, so the emission peaks at 0.57 eV. Of that relaxation, 0.15 eV is the correction for the cell's size, mostly for the ions' polarisation beyond it. The motion and its forces are only those within the cell. By the forces that set off that motion, the phonons' mean energy is 62 meV, and so the Huang–Rhys factor is 24. That makes the band 0.72 eV wide at half its height in the cold, and 0.79 eV at 300 K. The two states' parabolas cross 0.05 eV up, which is the classical barrier to capture without light. Any error in HSE06's gap passes into these energies. This capture is at the level (+1/0), 2.06 eV above the valence-band top and 0.47 eV below the conduction-band bottom. That isn't among the levels above, since the state at a charge of 0 misses being stable by 0.36 eV where it comes nearest. In that state the electron traps itself. 32% of its orbital is on one Se, with 16% on one H, 21% in all on two Y and 11% on another Se nearby. The first Se's bond to H, of 1.49 Å, lengthens by 0.44 Å, its 2 bonds to Y, of 2.97 to 3.01 Å, shorten by 0.09 Å, and its 3 bonds to Ba, of 3.44 to 3.58 Å, shorten by between 0.06 and 0.19 Å. The Se moves 0.27 Å relative to those neighbours.", "With the Fermi level at the valence-band top, the formation energy is 2.23 eV at a charge of 0. By these runs that charge is never stable."]}, "run_times": {"this_property": ["Our DFT code, r²SCAN single point (18 atoms, 24 k-points): 19 s on 4 vCPUs (AMD EPYC).", "Our DFT code, r²SCAN single point (18 atoms, 80 k-points): 17 s on 16 vCPUs (AMD EPYC).", "Our DFT code, r²SCAN single point with band energies, 3 runs (18 atoms, 24 k-points): from 10 s (bands at 14 k-points) to 22 s (bands at 93 k-points) on 16 vCPUs (AMD EPYC), summing to 44 s.", "Our DFT code, HSE06 single point with band energies (18 atoms, 24 k-points, bands at 1 k-point): 3.9 min on 32 vCPUs (Intel Xeon).", "Our DFT code, r²SCAN single point with band energies (18 atoms, 36 k-points, bands at 4 k-points): 8 s on 16 vCPUs (AMD EPYC).", "Our DFT code, r²SCAN DFPT Γ-point phonons, permittivity and Born charges with their ground state (18 atoms, 36 k-points, further k-points of its own for the field's response): 94 s on 16 vCPUs (AMD EPYC).", "pydefect, finite-size charge corrections, 16 runs: 2 to 4 s each on 4 vCPUs, summing to 42 s.", "Its runs, timed or not, include those on the perfect crystal, and any on an element, but not those behind its hull of competing phases."]}}